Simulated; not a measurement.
{"formula": "CuAs2O4", "space_group": "P4_2/mbc", "property": "the electronic and static permittivities, Born charges and optical vibrations at Γ", "method": {"name": "the dielectric response, starting from the crystal as relaxed in r²SCAN+D3", "program": "our DFT code", "run_in": "r²SCAN+D3, with HSE06's ε∞", "as_run": ["Our DFT code calculated the vibrations at Γ and the Born charges in r²SCAN+D3, from the forces and the Berry phases with atoms moved, for the relaxed crystal, in its magnetic order. Perturbation theory here doesn't take that functional with spin, so the electronic permittivity is HSE06's, on the same structure. In our tests HSE06's electronic permittivity was 5% below the measured one in MnO, and 7 to 25% below PBEsol+U's in four oxides."], "by_quantity": ["birefringence: HSE06, on the structure from r²SCAN+D3, of the electrons alone, at long wavelengths; in size", "electronic permittivity: HSE06, on the structure from r²SCAN+D3", "refractive index: HSE06, on the structure from r²SCAN+D3, of the electrons alone, at long wavelengths"], "in_general": "Perturbation theory gives the electronic permittivity and, except in most magnets, the Born charges. Where it can't take the ground state's functional, another stands in. Harmonic vibrations give the ions' part. Against measurements, r²SCAN's electronic permittivity was typically 5% off (HSE06's 2%), at worst 31% high or 66% low, and the top frequency 3%. Across 120 crystals, r²SCAN's static permittivity was typically 4% off below 20, and 21% above. Our DFT code gives the electrons' response and force constants. A repeat uses VASP. Our own scripts take slopes where runs give only forces or Berry phases, impose symmetry and sum rules, find the modes, and apply Gonze and Lee's formulas."}, "notes": ["Our DFT code calculated the vibrations at Γ and the Born charges in r²SCAN+D3, from the forces and the Berry phases with atoms moved, for the relaxed crystal, in its magnetic order. Perturbation theory here doesn't take that functional with spin, so the electronic permittivity is HSE06's, on the same structure. In our tests HSE06's electronic permittivity was 5% below the measured one in MnO, and 7 to 25% below PBEsol+U's in four oxides."], "structure": {"cell": {"a": 8.568, "c": 5.528}, "sites": [["Cu", "4d", 0, 0.5, 0.25], ["As", "8h", 0.1596, 0.2001, 0], ["O", "8g", 0.2015, 0.7015, 0.25], ["O", "8h", 0.1249, 0.4033, 0]], "relaxed_in": "r²SCAN+D3", "starting_structure": "a measured one from the Crystallography Open Database"}, "values": {"electronic_permittivity": "3.66 (in HSE06, on the structure from r²SCAN+D3)", "static_permittivity": 7.4, "refractive_index": "1.914 (in HSE06, on the structure from r²SCAN+D3)", "birefringence": "0.191 (in HSE06, on the structure from r²SCAN+D3)", "lowest_optical_vibration_at_Γ_in_cm⁻¹": "34 (in r²SCAN+D3)", "highest_vibration_at_Γ_without_the_longitudinal_shift_in_cm⁻¹": "788 (in r²SCAN+D3)", "highest_vibration_at_Γ_with_the_longitudinal_shift_in_cm⁻¹": 788}, "notes_on_the_results": {"notes": ["Electronic permittivity ε∞, with the ions held: 3.42 in the plane of a and b and 4.16 along c, with a mean of 3.66. Well below the gap and above the vibrations, the mean gives a refractive index of 1.914, and the birefringence is 0.191, with the higher index for a field along c.", "Born charges in e, as means over directions: Cu +2.05 (principal values +1.83, +2.08 and +2.23), As +2.76 (principal values +1.66, +2.97 and +3.65), O1 −2.04 (principal values −3.86, −1.64 and −0.64), O2 −1.74 (principal values −2.80, −1.45 and −0.97).", "Static permittivity, with the ions free and the cell held: 6.21 in the plane of a and b and 9.68 along c, with a mean of 7.37. Of the 3.71 that the ions add to the mean, 1.64 comes from the vibration at 491 cm⁻¹ (kinetic energy 84% O and 13% As), 0.37 from that at 384 cm⁻¹ (82% O and 17% As) and 0.34 from that at 709 cm⁻¹ (89% O). The lowest vibration that adds 0.1 or more is at 71 cm⁻¹ (53% As, 24% O and 23% Cu), and adds 0.28. The polar vibrations' mean frequency, weighted by what each adds and taken over inverse squares, is 181 cm⁻¹.", "Optical vibrations at Γ, without the longitudinal shift, run from 34 to 788 cm⁻¹, and number 81. The lowest one's kinetic energy is 72% As and 28% O, and the highest one's 90% O and 10% As. With the field that a long polar wave brings, the polar vibrations reach 781 cm⁻¹ at most, so the highest frequency is still the 788 of one that isn't polar.", "For comparison, the crystal was relaxed again and calculated wholly in PBEsol, with a U of 7 eV on Cu, without dispersion forces. Its volume there is 1.8% larger. That gives a mean electronic permittivity of 4.23 and a static one of 8.53, with the lowest vibration at 26 cm⁻¹."]}, "run_times": {"this_calculation": ["Our DFT code, r²SCAN+D3 finite-difference Γ-point phonons with their ground state (28 atoms, 54 k-points, spin-polarised): 13 min on 16 vCPUs (Intel Xeon).", "Our DFT code, r²SCAN+D3 single point with Berry-phase polarisation, 14 runs (28 atoms, 96 k-points, spin-polarised): 2.5 to 5.7 min each on 16 vCPUs, summing to 55 min.", "Our DFT code, HSE06 single point (28 atoms, 12 k-points, spin-polarised): 50 s on 16 vCPUs (AMD EPYC).", "Our DFT code, HSE06 DFPT permittivity and Born charges with their ground state (28 atoms, 12 k-points, spin-polarised): 9.1 min on 32 vCPUs (AMD EPYC).", "Our DFT code, PBEsol+U single point, 2 runs (28 atoms, 24 k-points, spin-polarised): 23 to 27 s each on 4 vCPUs (Intel Xeon).", "Our DFT code, PBEsol+U search for the lowest filling of the orbitals (28 atoms, 8 k-points, spin-polarised, light settings): 3.6 min on 4 vCPUs (Intel Xeon).", "Our DFT code, PBEsol+U relaxation, 2 runs (28 atoms, spin-polarised): 19 s (90 k-points, 2 steps) and 28 s (24 k-points, 8 steps) on 16 vCPUs (Intel Xeon).", "Our DFT code, PBEsol+U single point with band energies, 2 runs (28 atoms, 90 k-points, spin-polarised): 11 s (bands at 6 k-points) and 23 s (bands at 25 k-points) on 16 vCPUs.", "Our DFT code, PBEsol+U DFPT Γ-point phonons, permittivity and Born charges with their ground state (28 atoms, 54 k-points, 96-point k-mesh for the field's response in a reduced basis, spin-polarised): 31 min on 16 vCPUs (Intel Xeon).", "Together these used 32 vCPU-hours."]}}